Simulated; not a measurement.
{"formula": "Ba2PdGa3Ge4", "space_group": "P-4m2", "property": "Bader charges", "method": {"name": "r²SCAN, with Bader's analysis of the density", "program": "our DFT code", "known_error": "In our tests on over 100 crystals, our DFT code's and VASP's mean charges of an element differed by 0.01 e in the median, and by about 0.3 e at most, in perchlorates, where our DFT code's match a calculation with all the electrons."}, "notes": ["Sites are numbered by element in the order of the structure's list, and are given only where an element's atoms differ by 0.05 e or more.", "A Bader charge is not an oxidation state: in a salt it's usually smaller, and in an alloy it also counts how the atoms share the space.", "Our own script averages the atoms' charges, and gives any maximum of the density on a bond between two like atoms of a non-metal or metalloid to those atoms.", "Electrons between the atoms, as in an electride, count as an atom's unless the density has a maximum there."], "structure": {"cell": {"a": 4.628, "c": 10.398}, "sites": [["Ba", "2g", 0, 0.5, 0.2473], ["Pd", "1a", 0, 0, 0], ["Ga", "1b", 0.5, 0.5, 0], ["Ga", "2g", 0, 0.5, 0.6259], ["Ge", "1c", 0.5, 0.5, 0.5], ["Ge", "1d", 0, 0, 0.5], ["Ge", "2g", 0, 0.5, 0.8776]], "relaxed_in": "r²SCAN", "starting_structure": "a calculated one from the Alexandria database"}, "values": {"mean_charges_e": {"Ba": 1.25, "Pd": -0.61, "Ga": 0.03, "Ge": -0.5}, "charges_of_unlike_sites_e": {"Ga1": 0.11, "Ga2": -0.01, "Ge1": -0.52, "Ge2": -0.52, "Ge3": -0.47}, "mean_basin_volumes_Å3": {"Ba": 25.6, "Pd": 22.1, "Ga": 19.1, "Ge": 23.0}}, "ground_state": {"method": "r²SCAN", "program": "our DFT code", "energy_above_hull_meV_per_atom": 93, "magnetic_order": "none"}, "run_times": {"this_property": ["Our DFT code, r²SCAN single point with Bader charges (10 atoms, 384 k-points): 40 s on 4 vCPUs (AMD EPYC)."]}}